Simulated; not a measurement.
{"formula": "CrPd14Ge", "space_group": "P4/mmm", "property": "electric field gradients and quadrupole couplings", "method": {"name": "r²SCAN", "program": "our DFT code", "known_error": "In our tests on 74 crystals, none a known magnet or with a U, 83 quadrupole couplings lay typically 10% from the measured ones, but small ones can be far off, and in four salts with nearly degenerate d orbitals Fe's Mössbauer splittings were mostly 1.6 to 3 times too large."}, "notes": ["The gradients are for atoms at rest. Vzz is the tensor's principal value of largest size. A coupling is the size of eQVzz/h, for the isotope's tabulated quadrupole moment Q (Stone, IAEA, INDC(NDS)-0833, 2021). A site's number counts its element's sites in the structure's order.", "The gradients are those of the magnetic state, whose order, uneven filling of the orbitals or slight distortion can give a site a gradient or an asymmetry that the structure's symmetry forbids. Where it makes a site's atoms differ, the largest is given. An NQR line leaves out the hyperfine field of that order, which would split it.", "The remaining notes are on the crystal's structure and ground state.", "r²SCAN puts the magnetic metals Cr, Fe and Co too low in energy beside many of their compounds, so one that has been made can seem unstable, most of all where that element is among its competing phases.", "r²SCAN can give a metal moments that are too large, or that the real one lacks, and can choose the wrong order."], "caution": "Some of these results are doubtful; see the notes after them.", "structure": {"cell": {"a": 5.545, "c": 7.709}, "sites": [["Cr", "1a", 0, 0, 0], ["Pd", "1b", 0, 0, 0.5], ["Pd", "1d", 0.5, 0.5, 0.5], ["Pd", "2e", 0, 0.5, 0.5], ["Pd", "2f", 0, 0.5, 0], ["Pd", "8r", 0.2507, 0.2507, 0.2435], ["Ge", "1c", 0.5, 0.5, 0]], "relaxed_in": "r²SCAN", "starting_structure": "a calculated one from the Alexandria database"}, "values": {"sites": {"Cr": {"Vzz_1e21_V_per_m2": 1.09, "asymmetry": 0.0, "Vzz_axis": "along c", "isotope": "53Cr", "quadrupole_coupling_size_MHz": 3.97, "highest_NQR_line_MHz": 1.99}, "Pd1": {"Vzz_1e21_V_per_m2": -2.16, "asymmetry": 0.0, "isotope": "105Pd", "quadrupole_coupling_size_MHz": 34.5, "highest_NQR_line_MHz": 10.3}, "Pd2": {"Vzz_1e21_V_per_m2": -3.92, "asymmetry": 0.0, "isotope": "105Pd", "quadrupole_coupling_size_MHz": 62.6, "highest_NQR_line_MHz": 18.8}, "Pd3": {"Vzz_1e21_V_per_m2": -0.89, "asymmetry": 0.85, "isotope": "105Pd", "quadrupole_coupling_size_MHz": 14.2, "highest_NQR_line_MHz": 3.84}, "Pd4": {"Vzz_1e21_V_per_m2": -3.25, "asymmetry": 0.29, "isotope": "105Pd", "quadrupole_coupling_size_MHz": 51.9, "highest_NQR_line_MHz": 15.3}, "Pd5": {"Vzz_1e21_V_per_m2": -1.92, "asymmetry": 0.83, "isotope": "105Pd", "quadrupole_coupling_size_MHz": 30.6, "highest_NQR_line_MHz": 8.32}, "Ge": {"Vzz_1e21_V_per_m2": -2.16, "asymmetry": 0.0, "isotope": "73Ge", "quadrupole_coupling_size_MHz": 10.2, "highest_NQR_line_MHz": 1.7}}}, "ground_state": {"method": "r²SCAN", "program": "our DFT code", "energy_above_hull_meV_per_atom": 34, "magnetic_order": "ferromagnetic"}, "notes_on_the_results": {"notes": ["At Cr, a coarser mesh of k-points changes the gradient by 9%.", "By Löwdin's projections, Cr's d orbitals hold 4.80 electrons, and dxy + dx²−y² − (dxz + dyz)/2 − dz² is +0.08, with z along the axis of Vzz. These counts move charge from anions to cations, so they compare only between sites with like neighbours, and to about 0.03 electron. A positive imbalance makes Vzz more positive, but uneven p orbitals, which aren't counted, often outweigh it.", "The gradient at Pd1, Pd2, Pd3, Pd4 and Pd5 is what is left of large parts that cancel. In our repeats of gradients over 0.3 × 10²¹ V/m² that passed our other checks, our DFT code's and VASP's sizes differed by over a quarter at 3 of 36 sites of Pd and 12 of 55 of Pt.", "At Pd1, Pd2, Pd3, Pd4, Pd5 and Ge, a coarser mesh of k-points may change the gradient by up to a quarter, or by 0.04 × 10²¹ V/m² where it is small.", "Where the asymmetry is near 1, Vzz's sign and axis say little."]}, "run_times": {"this_property": ["Our DFT code, r²SCAN single point with electric field gradients, 2 runs (16 atoms, spin-polarised): 26 s (392 k-points) and 37 s (768 k-points) on 16 vCPUs (AMD EPYC).", "Our DFT code, r²SCAN single point (16 atoms, 864 k-points, spin-polarised): 83 s on 16 vCPUs (AMD EPYC).", "Together these used 39 vCPU-minutes."]}}